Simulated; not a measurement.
{"formula": "Pd2SeBr2", "space_group": "I4_1/amd", "property": "relaxed structure and formation energy", "method": {"name": "r²SCAN+rVV10", "program": "dft"}, "notes": ["A learned potential took the relaxation's first steps, and DFT finished it. No distortion of lower symmetry was looked for, except any that an order of spins or orbitals brings, so the crystal may be unstable against one.", "The hull is built from a list of measured and predicted phases of these elements, in the same method. Most of those were relaxed by a learned potential and then loosely by DFT, which in a few left the potential's cell as it was.", "In our tests the cohesive energies of 22 transition metals missed by 0.4 eV per atom on average, and a compound carries its elements' errors in proportion.", "The formation energy is relative to fcc Pd (ferromagnetic in r²SCAN+rVV10, unlike the real metal; the moments lower that metal by about 10 meV per Pd atom), trigonal Se and solid Br₂.", "Our list of phases has no other structure of this formula, so none was compared."], "caution": "Some of these results are doubtful; see the notes after them.", "values": {"formation_energy_eV_per_atom": -0.283, "energy_above_hull_meV_per_atom": 108, "cohesive_energy_eV_per_atom": 3.19, "band_gap_eV": 0.74, "gap_is_direct": false, "least_direct_gap_eV": 1.04, "density_g_per_cm3": 4.55, "volume_Å3_per_atom": 32.95, "magnetic_order": "none", "dimensions_of_bonding": 3, "is_polar": false, "nearest_neighbours_Å": {"Pd–Se": 2.4, "Pd–Br": 2.47}, "neighbours": {"Pd": "2 Se at 2.40 Å and 2 Br at 2.47 Å [PdSe₂Br₂ square, angles 85 to 95°]", "Se": "4 Pd at 2.40 Å", "Br": "2 Pd at 2.47 Å (93° apart)"}, "shortest_distances_of_other_pairs_Å": {"Pd–Pd": 3.59}, "lowest_mixture_of_other_formulas": [{"formula": "PdBr2", "space_group": "P2_1/c", "share_of_atoms": 0.6, "formation_energy_eV_per_atom": -0.4, "structure_is_by_analogy": true}, {"formula": "PdSe", "space_group": "P4_2/m", "share_of_atoms": 0.4, "formation_energy_eV_per_atom": -0.378, "structure_is_from": "the Materials Project"}], "energy_above_that_mixture_meV_per_atom": 108}, "structure": {"origin_choice": 2, "cell": {"a": 7.182, "c": 12.776}, "sites": [["Pd", "8c", 0, 0, 0], ["Se", "4a", 0, 0.75, 0.125], ["Br", "8e", 0, 0.25, 0.1327]], "relaxed_in": "r²SCAN+rVV10", "before_relaxation": {"source": "a calculated one, made by putting other elements into a structure from the Materials Project or the Crystallography Open Database and relaxing it with the learned potential PET-OMat", "space_group": "I4_1/amd", "origin_choice": 2, "cell": {"a": 7.37, "c": 12.932}, "sites": [["Pd", "8c", 0, 0, 0], ["Se", "4a", 0, 0.75, 0.125], ["Br", "8e", 0, 0.25, 0.128]]}}, "notes_on_the_results": {"notes": ["Through its 2 Se and 2 Br, Pd shares edges with 2 Pd, and corners with 4 Pd (Pd–Se–Pd 116°).", "No moments survive from a start with parallel spins.", "The band gap is indirect, from the zone-boundary point k = (0, 0, 1) to a point near k = (0.36, 0, 0). The least direct gap lies at a point near k = (0.39, 0, 0). Here k is in the reciprocal axes of the conventional cell.", "In our tests on compounds of Rh, Ir, Pd, Pt or Au with oxygen or a halogen, so narrow a gap in r²SCAN+rVV10 was typically 45 to 65% narrower than HSE06's, which may itself be too wide."], "on_the_method": {"known_error": "On compounds with a large volume per atom in our tests, it missed measured formation enthalpies by 0.06 eV per atom and volumes by 1.7% on average. Its competing phases and elements may have used any of our builds. Put on one zero, their energies agreed within 0.13 meV per atom in nine of ten, but about one magnetic run in fifty ended in another state."}}, "run_times": {"relaxation_and_ground_state": ["The learned potential PET-MAD, first guess at the structure, which DFT may not use (10 atoms): 11 s on 4 vCPUs (Intel Xeon).", "r²SCAN+rVV10 single point, 3 runs (10 atoms): from 10 s (128 k-points) to 11 s (147 k-points) on 4 vCPUs (AMD EPYC), summing to 32 s.", "r²SCAN+rVV10 relaxation (10 atoms, 75 k-points, 5 steps): 9 s on 16 vCPUs (AMD EPYC).", "r²SCAN+rVV10 single point with band energies (10 atoms, 75 k-points, bands at 63 k-points): 9 s on 16 vCPUs (AMD EPYC).", "r²SCAN+rVV10 single point with band energies, 2 runs (10 atoms, 75 k-points): 10 s (bands at 11 k-points) and 11 s (bands at 10 k-points) on 4 vCPUs (AMD EPYC).", "Together these used 9.1 vCPU-minutes."]}}